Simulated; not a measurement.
{"formula": "Bi2O2(TeO3)", "space_group": "Aem2", "property": "point defect", "of": {"defect": "O vacancy", "site": ["O", "4a", 0, 0, 0.2671]}, "method": {"name": "DD-RSH-CAM supercell at one k-point, with the atoms held where r²SCAN+rVV10 left them after a search in PBEsol, and corrected for its size", "program": "VASP 6.6.1, with our DFT code for the band gap and the permittivities, and pydefect 0.10.1 for the correction", "known_error": "Seven anion vacancies' levels were 0.2 eV from measured ones on average."}, "notes": ["In our tests on nine oxides of Zn, Cd or main-group metals, DD-RSH-CAM's gap was always wider than the measured one, by 0.7 eV on average. So this gap may be too wide, and levels may lie nearer one edge or both than is given.", "The remaining notes are on the crystal's structure and ground state.", "Without spin–orbit coupling, a wide gap in r²SCAN+rVV10 of an oxide of Bi is typically within about 10% of the measured edge of absorption."], "caution": "Some of these results are doubtful; see the notes after them.", "structure": {"cell": {"a": 11.542, "b": 16.442, "c": 5.497}, "sites": [["Bi", "4c", 0.1208, 0.25, 0], ["Bi", "4c", 0.3763, 0.25, 0.4822], ["Bi", "8d", 0.1088, 0.085, 0.4682], ["Te", "8d", 0.3685, 0.0797, 0.9602], ["O", "4a", 0, 0, 0.2671], ["O", "4c", 0.2095, 0.25, 0.3492], ["O", "8d", 0.0186, 0.1606, 0.1884], ["O", "8d", 0.2349, 0.0454, 0.1216], ["O", "8d", 0.2965, 0.1593, 0.7682], ["O", "8d", 0.4336, 0.1449, 0.2061]], "relaxed_in": "r²SCAN+rVV10", "starting_structure": "a measured one from the Crystallography Open Database"}, "values": {"host_band_gap_eV": 3.78, "stable_charges": [2, 0], "further_charges_may_be_stable": true, "transition_levels": [{"charges": "+2/0", "above_valence_band_eV": 2.93, "below_conduction_band_eV": 0.85}]}, "ground_state": {"method": "r²SCAN+rVV10", "program": "our DFT code", "energy_above_hull_meV_per_atom": 0, "magnetic_order": "none"}, "notes_on_the_results": {"notes": ["Charges from +2 to 0 were calculated, in a supercell of 96 atoms whose images lie 11.5 Å apart. There, at one mean-value k-point, away from Γ, VASP relaxed eight defect structures with PBEsol, and then, with r²SCAN+rVV10, the best at each charge that the defect held. A relaxation stops, often at its first step in the second functional, once it is predicted to gain under 4 meV more in the first or 8 meV in the second, and that gain is counted. One that runs out of steps may have up to 50 meV left. The size correction (after Kumagai and Oba) uses a static permittivity of 17 to 51 by axis. Of three sites it is on the one that is lowest at a charge of +2, by 0.37 and 1.03 eV in PBEsol. Its other charges were started only there, and on another site its levels may differ. Of the six sites that O has, only three were calculated.", "VASP then ran DD-RSH-CAM on three of the defect's structures and on the perfect cell, with the atoms held. Those are the states that were stable in r²SCAN or might become so, and the hybrid hasn't tested any other charge. The valence-band top is the perfect cell's highest level, moved by r²SCAN's step from its k-point to the true top, and the gap of 3.8 eV is DD-RSH-CAM's by our DFT code. These values leave out spin–orbit coupling, which narrows the ground state's gap by 0.07 eV. DD-RSH-CAM's share of exact exchange falls from 100% at short range to 19% at long range, which is the inverse of the crystal's electronic permittivity, and is half way between at 0.4 Å.", "As the Fermi level rises through the gap, the defect's charge seems to go from +2 to 0. (+2/0) lies 2.93 eV above the valence-band top and 0.85 eV below the conduction-band bottom. It takes more than one electron at once (negative U), and there the charge +1 lies 0.36 eV higher. No negative state was found to be stable in the gap.", "Counting from the valence-band top, the study from r²SCAN+rVV10's energies, in HSE06's gap of 3.1 eV, has (+2/0) at 2.47 eV. That puts (+2/0) 0.67 eV below HSE06's conduction-band bottom.", "At a charge of +2, its 4 nearest Bi (at first 2.18 to 2.50 Å away) move about 0.3 Å outwards. At a charge of 0, its 4 nearest Bi (at first 2.18 to 2.50 Å away) move by up to 0.2 Å outwards and 0.3 Å inwards.", "At a charge of +2, DD-RSH-CAM leaves a force of 0.9 eV/Å, net of any in the perfect cell, on an atom, so that state might gain up to some tenths of an eV by relaxing.", "No run was made at a negative charge, since the search stops where PBEsol shows no level of the defect's own for more electrons, so such a state isn't ruled out.", "The study in r²SCAN has these doubts, which the hybrid hasn't tested. A separate search, for the crystal's neutral vacancies, which our DFT code relaxed from a learned potential's guesses, found this defect lower, with a formation energy at the valence-band top of 0.90 eV at a charge of 0, though perhaps on another site. So a stable charge or a level may be missing or wrong here."]}, "run_times": {"this_property": ["Our DFT code, r²SCAN DFPT permittivity and Born charges with their ground state (32 atoms, 45 k-points, further k-points of its own for the field's response): 54 s on 16 vCPUs (AMD EPYC).", "Our DFT code, RPA@r²SCAN dielectric matrix at one q-point with its ground state (32 atoms, 3 k-points, 2,176 empty bands, 100 eV screening cutoff): 2.8 min on 16 vCPUs (AMD EPYC).", "Our DFT code, DD-RSH-CAM single point (32 atoms, 24 k-points): 2.2 min on 32 vCPUs (AMD EPYC).", "Our DFT code, DD-RSH-CAM's screened stand-in single point with band energies (32 atoms, 24 k-points, bands at 1 k-point): 2.9 min on 32 vCPUs (AMD EPYC).", "Our DFT code, r²SCAN single point (32 atoms, 24 k-points): 40 s on 4 vCPUs (Intel Xeon 6975P-C).", "Our DFT code, r²SCAN single point (32 atoms, 96 k-points): 19 s on 16 vCPUs (AMD EPYC).", "Our DFT code, r²SCAN single point with band energies, 3 runs (32 atoms): from 35 s (48 k-points, bands at 4 k-points) to 1.9 min (24 k-points, bands at 28 k-points) on 4 vCPUs, summing to 3.4 min.", "Our DFT code, HSE06 single point with band energies (32 atoms, 24 k-points, bands at 1 k-point): 2.4 min on 32 vCPUs (AMD EPYC).", "Our DFT code, r²SCAN DFPT Γ-point phonons, permittivity and Born charges with their ground state (32 atoms, 45 k-points, further k-points of its own for the field's response): 11 s on one H100 GPU.", "Our DFT code, r²SCAN DFPT Γ-point phonons with their ground state (32 atoms, 120 k-points): 6.2 min on 16 vCPUs (AMD EPYC).", "pydefect, finite-size charge corrections, 12 runs: 2 to 9 s each on 4 vCPUs, summing to 41 s.", "Its runs, timed or not, include those on the perfect crystal, and the semilocal search for the defect's structures."]}}